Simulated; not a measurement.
{"formula": "Ta2V3Fe", "space_group": "R-3m", "property": "Bader charges", "method": {"name": "r²SCAN, with Bader's analysis of the density", "program": "our DFT code", "known_error": "In our tests on over 100 crystals, our DFT code's and VASP's mean charges of an element differed by 0.01 e in the median, and by about 0.3 e at most, in perchlorates, where our DFT code's match a calculation with all the electrons."}, "notes": ["A Bader charge is not an oxidation state: in a salt it's usually smaller, and in an alloy it also counts how the atoms share the space.", "Our own script averages the atoms' charges, and gives any maximum of the density on a bond between two like atoms of a non-metal or metalloid to those atoms.", "Electrons between the atoms, as in an electride, count as an atom's unless the density has a maximum there.", "The values leave out spin–orbit coupling.", "The remaining notes are on the crystal's structure and ground state.", "r²SCAN can give a metal moments that are too large, or that the real one lacks, and can choose the wrong order."], "values": {"mean_charges_e": {"Ta": 0.4, "V": 0.16, "Fe": -1.28}, "mean_basin_volumes_Å3": {"Ta": 17.1, "V": 12.2, "Fe": 15.6}}, "structure": {"cell": {"a": 4.99, "c": 12.046}, "sites": [["Ta", "6c", 0, 0, 0.3734], ["V", "9d", 0.5, 0, 0.5], ["Fe", "3a", 0, 0, 0]], "relaxed_in": "r²SCAN", "starting_structure": "a calculated one from the Alexandria database"}, "ground_state": {"method": "r²SCAN", "program": "our DFT code", "energy_above_hull_meV_per_atom": 0, "magnetic_order": "antiferromagnetic"}, "run_times": {"this_property": ["Our DFT code, r²SCAN single point with Bader charges (12 atoms, 512 k-points, spin-polarised): 39 s on 16 vCPUs (AMD EPYC)."]}}